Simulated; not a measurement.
{"formula": "CoP4O11", "space_group": "P2_1/c", "property": "electric field gradients and quadrupole couplings", "method": {"name": "r²SCAN+U (U = 2.3 eV on Co)", "program": "dft", "known_error": "In our tests on 74 crystals, none a known magnet or with a U, 83 quadrupole couplings lay typically 10% from the measured ones, but small ones can be far off, and in four salts with nearly degenerate d orbitals Fe's Mössbauer splittings were mostly 1.6 to 3 times too large."}, "notes": ["The gradients are for atoms at rest. Vzz is the tensor's principal value of largest size. A coupling is the size of eQVzz/h, for the isotope's tabulated quadrupole moment Q (Stone, IAEA, INDC(NDS)-0833, 2021). A site's number counts its element's sites in the structure's order.", "The gradients are those of the magnetic state, whose order, uneven filling of the orbitals or slight distortion can give a site a gradient or an asymmetry that the structure's symmetry forbids. Where it makes a site's atoms differ, the largest is given. An NQR line leaves out the hyperfine field of that order, which would split it.", "The remaining notes are on the crystal's structure and ground state.", "In our tests on oxides, the gap in r²SCAN with a U missed measured ones by 0.5 eV on average, and was about as often too wide as too narrow.", "r²SCAN+U can choose the wrong magnetic order, or give one to a crystal that really has none."], "caution": "The crystal's structure or ground state is in some doubt; see the notes after the results.", "structure": {"cell": {"a": 5.374, "b": 22.308, "c": 7.461, "beta": 110.2}, "sites": [["Co", "4e", 0.0044, 0.1141, 0.3707], ["P", "4e", 0.3077, 0.072, 0.8118], ["P", "4e", 0.3219, 0.6783, 0.5522], ["P", "4e", 0.3957, 0.6955, 0.9654], ["P", "4e", 0.4019, 0.0355, 0.2061], ["O", "4e", 0.0733, 0.076, 0.6396], ["O", "4e", 0.0862, 0.655, 0.4031], ["O", "4e", 0.1914, 0.6825, 0.0499], ["O", "4e", 0.2192, 0.0454, 0.3108], ["O", "4e", 0.2324, 0.0451, 0.9793], ["O", "4e", 0.2538, 0.6943, 0.7337], ["O", "4e", 0.3409, 0.5658, 0.2524], ["O", "4e", 0.3519, 0.1632, 0.4856], ["O", "4e", 0.4289, 0.1357, 0.8837], ["O", "4e", 0.4473, 0.5369, 0.7036], ["O", "4e", 0.462, 0.7334, 0.4974]], "relaxed_in": "r²SCAN+U (U = 2.3 eV on Co)", "starting_structure": "a measured one from the Crystallography Open Database"}, "values": {"sites": {"Co": {"Vzz_1e21_V_per_m2": 9.36, "asymmetry": 0.28, "Vzz_axis": "at 56° to its shortest bond (to O)", "isotope": "59Co", "quadrupole_coupling_size_MHz": 95.1, "highest_NQR_line_MHz": 20.2}, "P1": {"Vzz_1e21_V_per_m2": -7.12, "asymmetry": 0.27}, "P2": {"Vzz_1e21_V_per_m2": -6.53, "asymmetry": 0.38}, "P3": {"Vzz_1e21_V_per_m2": -9.41, "asymmetry": 0.46}, "P4": {"Vzz_1e21_V_per_m2": -9.56, "asymmetry": 0.46}, "O1": {"Vzz_1e21_V_per_m2": 8.6, "asymmetry": 0.11, "isotope": "17O", "quadrupole_coupling_size_MHz": 5.32, "highest_NQR_line_MHz": 1.59}, "O2": {"Vzz_1e21_V_per_m2": 8.74, "asymmetry": 0.1, "isotope": "17O", "quadrupole_coupling_size_MHz": 5.41, "highest_NQR_line_MHz": 1.62}, "O3": {"Vzz_1e21_V_per_m2": 8.94, "asymmetry": 0.11, "isotope": "17O", "quadrupole_coupling_size_MHz": 5.54, "highest_NQR_line_MHz": 1.66}, "O4": {"Vzz_1e21_V_per_m2": 8.86, "asymmetry": 0.25, "isotope": "17O", "quadrupole_coupling_size_MHz": 5.49, "highest_NQR_line_MHz": 1.63}, "O5": {"Vzz_1e21_V_per_m2": 13.6, "asymmetry": 0.29, "isotope": "17O", "quadrupole_coupling_size_MHz": 8.43, "highest_NQR_line_MHz": 2.49}, "O6": {"Vzz_1e21_V_per_m2": 14.4, "asymmetry": 0.2, "isotope": "17O", "quadrupole_coupling_size_MHz": 8.91, "highest_NQR_line_MHz": 2.65}, "O7": {"Vzz_1e21_V_per_m2": 9.24, "asymmetry": 0.06, "isotope": "17O", "quadrupole_coupling_size_MHz": 5.72, "highest_NQR_line_MHz": 1.71}, "O8": {"Vzz_1e21_V_per_m2": 9.4, "asymmetry": 0.13, "isotope": "17O", "quadrupole_coupling_size_MHz": 5.82, "highest_NQR_line_MHz": 1.74}, "O9": {"Vzz_1e21_V_per_m2": 15.3, "asymmetry": 0.18, "isotope": "17O", "quadrupole_coupling_size_MHz": 9.46, "highest_NQR_line_MHz": 2.82}, "O10": {"Vzz_1e21_V_per_m2": 13.4, "asymmetry": 0.43, "isotope": "17O", "quadrupole_coupling_size_MHz": 8.28, "highest_NQR_line_MHz": 2.4}, "O11": {"Vzz_1e21_V_per_m2": 14.0, "asymmetry": 0.3, "isotope": "17O", "quadrupole_coupling_size_MHz": 8.67, "highest_NQR_line_MHz": 2.55}}}, "ground_state": {"method": "r²SCAN+U", "program": "dft", "energy_above_hull_meV_per_atom": 0, "magnetic_order": "ferromagnetic", "kind_of_order_is_decided_in_this_method": false}, "notes_on_the_results": {"notes": ["By Löwdin's projections, Co's d orbitals hold 7.17 electrons, and dxy + dx²−y² − (dxz + dyz)/2 − dz² is +0.34, with z along the axis of Vzz. These counts move charge from anions to cations, so they compare only between sites with like neighbours, and to about 0.03 electron. A positive imbalance makes Vzz more positive, but uneven p orbitals, which aren't counted, often outweigh it.", "The remaining notes are on the crystal's structure and ground state.", "The magnetic order is undecided, since the lowest states are too close to rank with confidence.", "The gap depends on the order: in r²SCAN+U and on the same k-points, another state, with opposed spins and no net moment, has a gap that is 0.14 eV wider.", "The electrons with a U may settle in several states, and this is the lowest that a search found in this cell."]}, "run_times": {"this_property": ["r²SCAN+U single point with electric field gradients (64 atoms, 48 k-points, spin-polarised): 3.1 min on 16 vCPUs (AMD EPYC).", "r²SCAN+U single point (64 atoms, 48 k-points, spin-polarised): 3.0 min on 16 vCPUs (AMD EPYC).", "Together these used 99 vCPU-minutes."]}}